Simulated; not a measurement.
{"material": "amorphous Si₁O₀.₄₄N₁.₀₄ on GaP", "family": "amorphous insulators on silicon, germanium and other cubic channels", "design": {"channel": "GaP", "host": "Si", "guest": null, "share": 0.4, "nitrogen": 0.7}, "what": "one periodic stack of amorphous Si₁O₀.₄₄N₁.₀₄ and GaP(001), with two interfaces", "formula": "Ga48N70O29P40Si61", "method": "A stack is periodic, with two abrupt interfaces on GaP(001), and has no native oxide, interlayer, hydrogen or fixed charge. Both of the channel's faces end in Ga. The insulator has just enough extra anions to take the electrons of the faces' cut bonds. The insulator was melted and quenched between the faces by the learned potential PET-MAD, with every mass set to 25 u, under restraints that keep the channel whole, its back bonds free of anions, the anions apart and the film unpolarised. Then r²SCAN relaxed it for up to about eight steps at one k-point, with the channel's inner planes held, and lined up the two sides by the potentials at their atoms. The insulator's edges are medians over 5 cells of the glass alone, which PET-MAD quenched and r²SCAN relaxed. They are from PBE0 with 1/ε∞ of exact exchange, in one snapshot of PET-MAD's zero-point and 300 K vibrations. The channel's edges are HSE06's at r²SCAN's lattice, with the valence edge raised as spin–orbit coupling raises r²SCAN's. The code is our DFT code, but for the channel's lattice and spin–orbit shift and the glass's ε∞, which are VASP's.", "check_against_measurements": {"summary": "This method failed its check, against internal photoemission from one group on 12 channels and photoemission from seven groups on silicon. Between channels, a change in the insulator's conduction edge over the channel's valence edge was 0.68 eV off (root mean square), where 0.5 was allowed and predicting no change gives 0.70. A change of insulator was 0.69 eV off for electrons, against 0.64, and 0.87 for holes, against 0.92. Without silica, both were about twice as far off as predicting no change. Against internal photoemission, the conduction edges of insulators other than silica lay 0.5 eV too low on silicon, on average, and 0.5 eV too high on germanium. Barriers for holes were 0.7 eV too high on average, and Al₂O₃'s and HfO₂'s on silicon 0.9 to 2.3 eV too high. Nine of the alloy channels weren't compared, SiGe among them. The channel's gap, which the barrier for electrons subtracts, is unchecked, as are the density, the permittivity and the bonds.", "properties": {}}, "caveats": ["The potential feels no long-range field, and it sets where the ions near the interface end up, and so the interface's dipole. Melting eight pairs again in r²SCAN moved their mean barriers by up to 0.7 eV, and the standard errors leave that out.", "A stack has a gap if r²SCAN gives it over 0.3 eV at its one k-point. The others are averaged in, and the mean is unsound if they are the majority.", "By our own rule, a cell is partly crystallised if its cations' strongest Bragg peak is over half a perfect crystal's. Glassy ones have 0.15 to 0.4 of it, and some lie between.", "The hybrid's gaps of these glasses can miss those of real films by about 2 eV either way. Silica's is 9.9 eV against a measured 8.9 (Afanas'ev and Stesmans, 2000)."], "this_stack": {"electron_barrier_ev": 2.138, "hole_barrier_ev": 1.413, "r2scan_gap_at_one_k_point_ev": 1.338}, "mean_of_all_stacks": {"electron_barrier_ev": 2.337, "hole_barrier_ev": 1.214, "percent_with_a_gap": 70.0}, "partly_crystallised": false, "strongest_bragg_peak_of_the_cations": 0.176, "mean_atom_of_the_channel_faces": {"bonds_to_insulator_anions": 1.688, "bonds_to_insulator_cations": 0.25, "bonds_along_the_face": 0.125, "share_with_under_four_bonds": 0.375}, "largest_force_left_ev_angstrom": 0.097, "quench_ps": 13.8, "structure_from_learned_potential": {"lattice_angstrom": [[10.9, 0.0, 0.0], [0.0, 10.9, 0.0], [0.0, 0.0, 31.803]], "sites_fractional": [["Ga", 0.0167, 0.0202, 0.4209], ["Ga", 0.232, 0.2231, 0.428], ["Ga", 0.043, 0.5365, 0.4385], ["Ga", 0.2805, 0.7693, 0.4273], ["Ga", 0.4978, 0.9918, 0.4265], ["Ga", 0.6927, 0.2234, 0.4438], ["Ga", 0.544, 0.5339, 0.4235], ["Ga", 0.7463, 0.754, 0.4236], ["P", 0.1326, 0.3856, 0.3929], ["P", 0.3747, 0.1247, 0.3855], ["P", 0.1307, 0.8724, 0.3859], ["P", 0.3824, 0.6237, 0.3857], ["P", 0.6284, 0.3658, 0.3899], ["P", 0.8606, 0.1341, 0.3913], ["P", 0.6285, 0.8803, 0.3815], ["P", 0.8961, 0.6309, 0.3905], ["Ga", 0.9961, 0.2537, 0.346], ["Ga", 0.2506, 0.0013, 0.342], ["Ga", 0.0046, 0.7515, 0.3423], ["Ga", 0.2537, 0.5004, 0.3435], ["Ga", 0.5001, 0.2517, 0.3434], ["Ga", 0.7542, 0.0056, 0.3422], ["Ga", 0.5031, 0.7525, 0.3415], ["Ga", 0.7592, 0.4995, 0.3462], ["P", 0.125, 0.125, 0.2999], ["P", 0.375, 0.375, 0.2999], ["P", 0.125, 0.625, 0.2999], ["P", 0.375, 0.875, 0.2999], ["P", 0.625, 0.125, 0.2999], ["P", 0.875, 0.375, 0.2999], ["P", 0.625, 0.625, 0.2999], ["P", 0.875, 0.875, 0.2999], ["Ga", 0.0, 0.0, 0.2571], ["Ga", 0.25, 0.25, 0.2571], ["Ga", 0.0, 0.5, 0.2571], ["Ga", 0.25, 0.75, 0.2571], ["Ga", 0.5, 0.0, 0.2571], ["Ga", 0.75, 0.25, 0.2571], ["Ga", 0.5, 0.5, 0.2571], ["Ga", 0.75, 0.75, 0.2571], ["P", 0.125, 0.375, 0.2142], ["P", 0.375, 0.125, 0.2142], ["P", 0.125, 0.875, 0.2142], ["P", 0.375, 0.625, 0.2142], ["P", 0.625, 0.375, 0.2142], ["P", 0.875, 0.125, 0.2142], ["P", 0.625, 0.875, 0.2142], ["P", 0.875, 0.625, 0.2142], ["Ga", 0.0, 0.25, 0.1714], ["Ga", 0.25, 0.0, 0.1714], ["Ga", 0.0, 0.75, 0.1714], ["Ga", 0.25, 0.5, 0.1714], ["Ga", 0.5, 0.25, 0.1714], ["Ga", 0.75, 0.0, 0.1714], ["Ga", 0.5, 0.75, 0.1714], ["Ga", 0.75, 0.5, 0.1714], ["P", 0.125, 0.125, 0.1285], ["P", 0.375, 0.375, 0.1285], ["P", 0.125, 0.625, 0.1285], ["P", 0.375, 0.875, 0.1285], ["P", 0.625, 0.125, 0.1285], ["P", 0.875, 0.375, 0.1285], ["P", 0.625, 0.625, 0.1285], ["P", 0.875, 0.875, 0.1285], ["Ga", 0.999, 0.0008, 0.0879], ["Ga", 0.251, 0.2503, 0.0876], ["Ga", 0.9959, 0.5079, 0.0865], ["Ga", 0.2519, 0.7502, 0.0836], ["Ga", 0.5114, 0.9871, 0.083], ["Ga", 0.7511, 0.2458, 0.0901], ["Ga", 0.4893, 0.5115, 0.0859], ["Ga", 0.7454, 0.7504, 0.0822], ["P", 0.1222, 0.3786, 0.045], ["P", 0.3792, 0.1209, 0.0469], ["P", 0.1278, 0.8838, 0.0399], ["P", 0.3734, 0.6336, 0.0358], ["P", 0.6222, 0.3752, 0.0533], ["P", 0.8467, 0.0972, 0.049], ["P", 0.6312, 0.8704, 0.0318], ["P", 0.8678, 0.6157, 0.0414], ["Ga", 0.9762, 0.2386, 0.024], ["Ga", 0.2256, 0.0467, 0.0037], ["Ga", 0.9545, 0.7869, 0.0118], ["Ga", 0.2594, 0.4868, 0.9995], ["Ga", 0.5191, 0.2455, 0.0082], ["Ga", 0.8139, 0.9352, 0.9797], ["Ga", 0.5201, 0.7397, 0.9819], ["Ga", 0.7114, 0.469, 0.9963], ["Si", 0.4007, 0.9213, 0.7289], ["N", 0.9084, 0.2508, 0.8076], ["N", 0.2735, 0.3674, 0.672], ["Si", 0.3823, 0.8944, 0.5715], ["Si", 0.2971, 0.66, 0.7406], ["Si", 0.7739, 0.02, 0.5784], ["N", 0.2908, 0.2992, 0.5219], ["N", 0.0214, 0.1175, 0.8976], ["O", 0.9485, 0.9971, 0.4876], ["N", 0.5665, 0.7299, 0.6739], ["Si", 0.8939, 0.0324, 0.8809], ["N", 0.7566, 0.3281, 0.4978], ["O", 0.9603, 0.3172, 0.7262], ["N", 0.6178, 0.6335, 0.7419], ["Si", 0.0222, 0.4312, 0.6153], ["O", 0.1485, 0.0694, 0.5375], ["Si", 0.2819, 0.3218, 0.6242], ["O", 0.0399, 0.5811, 0.9279], ["Si", 0.1549, 0.8614, 0.7167], ["N", 0.8542, 0.0897, 0.7567], ["N", 0.6638, 0.6168, 0.4502], ["N", 0.4986, 0.595, 0.5979], ["N", 0.6268, 0.1816, 0.8022], ["Si", 0.2991, 0.2511, 0.9437], ["N", 0.7892, 0.8395, 0.726], ["O", 0.6602, 0.0125, 0.7033], ["Si", 0.6233, 0.1351, 0.8547], ["O", 0.9335, 0.1819, 0.9726], ["O", 0.4881, 0.8358, 0.6025], ["Si", 0.277, 0.4535, 0.7122], ["N", 0.1256, 0.7202, 0.8556], ["Si", 0.2794, 0.6886, 0.8408], ["N", 0.734, 0.6902, 0.6088], ["N", 0.7726, 0.0755, 0.8497], ["Si", 0.9498, 0.5795, 0.5324], ["N", 0.6794, 0.4245, 0.5856], ["Si", 0.7709, 0.5547, 0.5806], ["Si", 0.0175, 0.9617, 0.6513], ["N", 0.8697, 0.8956, 0.5605], ["N", 0.2732, 0.952, 0.6036], ["N", 0.1748, 0.5744, 0.723], ["N", 0.1282, 0.1628, 0.7702], ["O", 0.7498, 0.7331, 0.9335], ["Si", 0.4917, 0.8912, 0.8836], ["Si", 0.2326, 0.4202, 0.5459], ["Si", 0.0498, 0.6109, 0.695], ["N", 0.0019, 0.938, 0.8564], ["O", 0.1849, 0.6752, 0.4675], ["Si", 0.0422, 0.2054, 0.9394], ["Si", 0.6454, 0.3556, 0.5356], ["O", 0.2227, 0.7172, 0.9369], ["O", 0.6294, 0.8446, 0.8728], ["Si", 0.7857, 0.1526, 0.8013], ["N", 0.7198, 0.0375, 0.5293], ["Si", 0.189, 0.0235, 0.7868], ["N", 0.4465, 0.215, 0.9562], ["N", 0.3972, 0.5573, 0.7206], ["N", 0.9969, 0.8139, 0.7821], ["N", 0.3638, 0.803, 0.8668], ["O", 0.9604, 0.306, 0.636], ["Si", 0.974, 0.2002, 0.7594], ["Si", 0.5494, 0.3039, 0.9275], ["N", 0.7302, 0.4073, 0.7394], ["O", 0.8107, 0.1506, 0.5994], ["Si", 0.8872, 0.446, 0.7405], ["N", 0.4198, 0.0241, 0.6845], ["Si", 0.8148, 0.5839, 0.8493], ["N", 0.47, 0.9673, 0.5317], ["O", 0.7663, 0.5804, 0.8016], ["N", 0.6008, 0.5883, 0.9711], ["Si", 0.6605, 0.5155, 0.7733], ["Si", 0.2891, 0.0337, 0.6509], ["O", 0.3092, 0.6698, 0.7924], ["Si", 0.3043, 0.8292, 0.9174], ["N", 0.3725, 0.2388, 0.8095], ["N", 0.1801, 0.1718, 0.9667], ["Si", 0.5149, 0.2891, 0.7882], ["O", 0.5311, 0.8675, 0.7451], ["N", 0.1234, 0.1191, 0.4537], ["O", 0.644, 0.3168, 0.9678], ["N", 0.8192, 0.9504, 0.9196], ["N", 0.6251, 0.2721, 0.8816], ["N", 0.4853, 0.4348, 0.9027], ["N", 0.406, 0.8627, 0.4522], ["N", 0.4871, 0.0516, 0.8682], ["Si", 0.5738, 0.0808, 0.5156], ["N", 0.7627, 0.8162, 0.4805], ["Si", 0.4607, 0.583, 0.5432], ["Si", 0.2226, 0.2837, 0.7905], ["Si", 0.3313, 0.4278, 0.8979], ["O", 0.0661, 0.6745, 0.5372], ["O", 0.0423, 0.5335, 0.6518], ["Si", 0.6376, 0.7798, 0.7211], ["N", 0.5563, 0.2208, 0.5409], ["N", 0.4466, 0.8562, 0.9391], ["N", 0.9943, 0.4719, 0.4942], ["N", 0.4189, 0.3566, 0.5973], ["N", 0.1593, 0.9734, 0.679], ["N", 0.0371, 0.0665, 0.6118], ["Si", 0.7053, 0.5891, 0.9311], ["Si", 0.7665, 0.8218, 0.8931], ["N", 0.0401, 0.7688, 0.7024], ["N", 0.8199, 0.4921, 0.9487], ["N", 0.2786, 0.4093, 0.9498], ["N", 0.9104, 0.5934, 0.7213], ["Si", 0.5596, 0.0972, 0.6815], ["N", 0.5344, 0.7078, 0.5188], ["Si", 0.8244, 0.8212, 0.6051], ["N", 0.1587, 0.3919, 0.5917], ["N", 0.5154, 0.4441, 0.5234], ["Si", 0.9443, 0.4658, 0.9185], ["O", 0.9615, 0.4721, 0.7849], ["O", 0.9814, 0.2284, 0.5158], ["Si", 0.618, 0.3461, 0.7017], ["O", 0.3243, 0.002, 0.764], ["O", 0.2636, 0.3804, 0.7568], ["Si", 0.3537, 0.1465, 0.8534], ["N", 0.3006, 0.8038, 0.7195], ["O", 0.5112, 0.3123, 0.738], ["Si", 0.431, 0.315, 0.543], ["Si", 0.1506, 0.6338, 0.9002], ["Si", 0.2103, 0.6853, 0.5195], ["O", 0.9461, 0.8358, 0.635], ["N", 0.9242, 0.5018, 0.5799], ["Si", 0.1251, 0.0113, 0.8776], ["Si", 0.5402, 0.4491, 0.6152], ["Si", 0.1759, 0.073, 0.5872], ["O", 0.207, 0.947, 0.9164], ["N", 0.5802, 0.104, 0.4624], ["N", 0.5758, 0.4659, 0.6688], ["O", 0.0319, 0.3499, 0.9289], ["O", 0.1302, 0.3465, 0.8263], ["N", 0.9062, 0.0547, 0.6755], ["N", 0.2297, 0.0505, 0.8402], ["Si", 0.572, 0.7219, 0.6194], ["N", 0.3082, 0.8014, 0.5338], ["N", 0.8619, 0.7349, 0.859], ["Si", 0.056, 0.104, 0.5001], ["N", 0.268, 0.5541, 0.8749], ["N", 0.5677, 0.4318, 0.8096], ["N", 0.3034, 0.2587, 0.8899], ["Si", 0.9258, 0.1611, 0.632], ["N", 0.6857, 0.5509, 0.8787], ["Si", 0.4383, 0.8336, 0.5022], ["Si", 0.8076, 0.0018, 0.7141], ["Si", 0.9185, 0.7498, 0.7366], ["Si", 0.9056, 0.3467, 0.5026], ["Si", 0.9963, 0.7946, 0.8363], ["Si", 0.5315, 0.5912, 0.6978], ["Si", 0.9827, 0.3805, 0.824], ["Si", 0.6843, 0.6859, 0.4973], ["N", 0.6182, 0.2265, 0.6692], ["O", 0.7224, 0.9334, 0.6178], ["N", 0.2951, 0.5623, 0.5378], ["N", 0.2601, 0.1659, 0.6217], ["N", 0.1068, 0.8939, 0.7692], ["N", 0.9213, 0.4695, 0.8645], ["Si", 0.8235, 0.9276, 0.5101], ["N", 0.7925, 0.6123, 0.5299], ["Si", 0.5935, 0.4289, 0.863]]}, "structure_after_r2scan": {"lattice_angstrom": [[10.9, 0.0, 0.0], [0.0, 10.9, 0.0], [0.0, 0.0, 31.803]], "sites_fractional": [["Ga", 0.0227, 0.0306, 0.4194], ["Ga", 0.2416, 0.2435, 0.4427], ["Ga", 0.0562, 0.5395, 0.4363], ["Ga", 0.2785, 0.7714, 0.4223], ["Ga", 0.4996, 0.9937, 0.4207], ["Ga", 0.7092, 0.22, 0.4402], ["Ga", 0.5384, 0.5202, 0.4317], ["Ga", 0.7457, 0.7537, 0.4186], ["P", 0.1405, 0.3841, 0.3932], ["P", 0.3679, 0.1352, 0.3888], ["P", 0.1297, 0.879, 0.3842], ["P", 0.3845, 0.6177, 0.3869], ["P", 0.627, 0.3658, 0.3906], ["P", 0.8634, 0.1341, 0.3889], ["P", 0.6281, 0.8789, 0.3773], ["P", 0.8993, 0.6294, 0.3899], ["Ga", 0.0007, 0.258, 0.3465], ["Ga", 0.2544, 0.0087, 0.3428], ["Ga", 0.0052, 0.7523, 0.342], ["Ga", 0.2547, 0.5001, 0.3438], ["Ga", 0.4982, 0.2512, 0.3447], ["Ga", 0.7558, 0.0069, 0.3408], ["Ga", 0.5, 0.7471, 0.3413], ["Ga", 0.7568, 0.4981, 0.3472], ["P", 0.125, 0.125, 0.2999], ["P", 0.375, 0.375, 0.2999], ["P", 0.125, 0.625, 0.2999], ["P", 0.375, 0.875, 0.2999], ["P", 0.625, 0.125, 0.2999], ["P", 0.875, 0.375, 0.2999], ["P", 0.625, 0.625, 0.2999], ["P", 0.875, 0.875, 0.2999], ["Ga", 0.0, 0.0, 0.2571], ["Ga", 0.25, 0.25, 0.2571], ["Ga", 0.0, 0.5, 0.2571], ["Ga", 0.25, 0.75, 0.2571], ["Ga", 0.5, 0.0, 0.2571], ["Ga", 0.75, 0.25, 0.2571], ["Ga", 0.5, 0.5, 0.2571], ["Ga", 0.75, 0.75, 0.2571], ["P", 0.125, 0.375, 0.2142], ["P", 0.375, 0.125, 0.2142], ["P", 0.125, 0.875, 0.2142], ["P", 0.375, 0.625, 0.2142], ["P", 0.625, 0.375, 0.2142], ["P", 0.875, 0.125, 0.2142], ["P", 0.625, 0.875, 0.2142], ["P", 0.875, 0.625, 0.2142], ["Ga", 0.0, 0.25, 0.1714], ["Ga", 0.25, 0.0, 0.1714], ["Ga", 0.0, 0.75, 0.1714], ["Ga", 0.25, 0.5, 0.1714], ["Ga", 0.5, 0.25, 0.1714], ["Ga", 0.75, 0.0, 0.1714], ["Ga", 0.5, 0.75, 0.1714], ["Ga", 0.75, 0.5, 0.1714], ["P", 0.125, 0.125, 0.1285], ["P", 0.375, 0.375, 0.1285], ["P", 0.125, 0.625, 0.1285], ["P", 0.375, 0.875, 0.1285], ["P", 0.625, 0.125, 0.1285], ["P", 0.875, 0.375, 0.1285], ["P", 0.625, 0.625, 0.1285], ["P", 0.875, 0.875, 0.1285], ["Ga", 0.9948, 0.0046, 0.0878], ["Ga", 0.2508, 0.2495, 0.0863], ["Ga", 0.997, 0.5055, 0.0856], ["Ga", 0.2513, 0.7497, 0.0821], ["Ga", 0.5101, 0.9865, 0.0812], ["Ga", 0.7526, 0.2455, 0.0893], ["Ga", 0.4927, 0.5082, 0.0838], ["Ga", 0.7455, 0.7489, 0.0805], ["P", 0.1189, 0.3732, 0.0421], ["P", 0.376, 0.1196, 0.0436], ["P", 0.1223, 0.8869, 0.0387], ["P", 0.3701, 0.6293, 0.0323], ["P", 0.6233, 0.3708, 0.0485], ["P", 0.8422, 0.0957, 0.0485], ["P", 0.629, 0.8653, 0.0282], ["P", 0.8669, 0.6105, 0.0397], ["Ga", 0.9693, 0.2337, 0.0204], ["Ga", 0.2194, 0.047, 0.0], ["Ga", 0.9566, 0.7801, 0.01], ["Ga", 0.2541, 0.4805, 0.9951], ["Ga", 0.5146, 0.2405, 0.0025], ["Ga", 0.8067, 0.8816, 0.9656], ["Ga", 0.5128, 0.7329, 0.9778], ["Ga", 0.7043, 0.4617, 0.9889], ["Si", 0.3945, 0.9102, 0.7231], ["N", 0.9019, 0.2467, 0.7998], ["N", 0.2607, 0.3853, 0.6553], ["Si", 0.3825, 0.8936, 0.5653], ["Si", 0.2887, 0.6476, 0.7337], ["Si", 0.7673, 0.014, 0.5755], ["N", 0.2804, 0.3125, 0.5009], ["N", 0.0121, 0.1065, 0.8935], ["O", 0.9417, 0.0043, 0.485], ["N", 0.5602, 0.7196, 0.6659], ["Si", 0.887, 0.0251, 0.8741], ["N", 0.7684, 0.3338, 0.4946], ["O", 0.9519, 0.3068, 0.718], ["N", 0.61, 0.6217, 0.7336], ["Si", 0.0247, 0.4135, 0.607], ["O", 0.1522, 0.0662, 0.5325], ["Si", 0.2734, 0.3189, 0.6107], ["O", 0.0305, 0.5742, 0.9201], ["Si", 0.1519, 0.8522, 0.7107], ["N", 0.8481, 0.0823, 0.7504], ["N", 0.6672, 0.6174, 0.4456], ["N", 0.4879, 0.5905, 0.5887], ["N", 0.6201, 0.1736, 0.7946], ["Si", 0.2904, 0.2469, 0.9378], ["N", 0.7828, 0.8277, 0.7181], ["O", 0.6571, 0.0085, 0.6983], ["Si", 0.6149, 0.1282, 0.8477], ["O", 0.9241, 0.1889, 0.968], ["O", 0.4912, 0.8313, 0.5936], ["Si", 0.2676, 0.4456, 0.7008], ["N", 0.1156, 0.7122, 0.8481], ["Si", 0.2698, 0.6813, 0.8341], ["N", 0.7273, 0.68, 0.5996], ["N", 0.7659, 0.0712, 0.8429], ["Si", 0.9568, 0.5815, 0.528], ["N", 0.6643, 0.4231, 0.5746], ["Si", 0.763, 0.5457, 0.5719], ["Si", 0.0148, 0.9425, 0.6464], ["N", 0.8598, 0.8905, 0.5552], ["N", 0.2742, 0.9462, 0.598], ["N", 0.1671, 0.5664, 0.712], ["N", 0.1207, 0.152, 0.762], ["O", 0.7381, 0.729, 0.9242], ["Si", 0.4815, 0.8852, 0.8761], ["Si", 0.1946, 0.424, 0.5265], ["Si", 0.0416, 0.6038, 0.6845], ["N", 0.9951, 0.9347, 0.8474], ["O", 0.1707, 0.6801, 0.4624], ["Si", 0.0324, 0.2004, 0.9344], ["Si", 0.6393, 0.3568, 0.5249], ["O", 0.2145, 0.7104, 0.9299], ["O", 0.6169, 0.8362, 0.8621], ["Si", 0.7794, 0.147, 0.7949], ["N", 0.7151, 0.0415, 0.5266], ["Si", 0.1805, 0.0146, 0.781], ["N", 0.4381, 0.2114, 0.9504], ["N", 0.3887, 0.5452, 0.7126], ["N", 0.9904, 0.8044, 0.7742], ["N", 0.3541, 0.7968, 0.8589], ["O", 0.9674, 0.2902, 0.629], ["Si", 0.9677, 0.1922, 0.7527], ["Si", 0.541, 0.2985, 0.9212], ["N", 0.7224, 0.3996, 0.7302], ["O", 0.8074, 0.1424, 0.5971], ["Si", 0.8798, 0.437, 0.7322], ["N", 0.4155, 0.0149, 0.6788], ["Si", 0.8062, 0.5772, 0.8411], ["N", 0.4665, 0.9693, 0.5245], ["O", 0.7602, 0.5704, 0.793], ["N", 0.5942, 0.5833, 0.964], ["Si", 0.653, 0.5049, 0.7658], ["Si", 0.2856, 0.0287, 0.6459], ["O", 0.2976, 0.6563, 0.7853], ["Si", 0.2971, 0.8218, 0.9108], ["N", 0.3638, 0.2325, 0.801], ["N", 0.1721, 0.166, 0.9604], ["Si", 0.508, 0.2803, 0.7809], ["O", 0.5267, 0.8574, 0.7377], ["N", 0.1105, 0.1383, 0.4532], ["O", 0.638, 0.3109, 0.9606], ["N", 0.8092, 0.9369, 0.9095], ["N", 0.6127, 0.2658, 0.874], ["N", 0.4784, 0.4312, 0.8958], ["N", 0.4061, 0.8635, 0.4456], ["N", 0.4781, 0.0453, 0.8599], ["Si", 0.5734, 0.0804, 0.5085], ["N", 0.7586, 0.822, 0.4751], ["Si", 0.4502, 0.5843, 0.5345], ["Si", 0.2158, 0.2747, 0.7807], ["Si", 0.3241, 0.4251, 0.8926], ["O", 0.0644, 0.6822, 0.5353], ["O", 0.0292, 0.531, 0.6389], ["Si", 0.6311, 0.7679, 0.714], ["N", 0.5435, 0.2282, 0.5252], ["N", 0.4412, 0.8473, 0.9307], ["N", 0.0304, 0.4642, 0.4967], ["N", 0.4067, 0.3548, 0.582], ["N", 0.158, 0.9624, 0.6722], ["N", 0.0328, 0.0483, 0.6059], ["Si", 0.6955, 0.5825, 0.9236], ["Si", 0.7534, 0.8135, 0.8819], ["N", 0.0346, 0.7631, 0.6938], ["N", 0.8111, 0.4865, 0.9401], ["N", 0.2701, 0.4058, 0.944], ["N", 0.9038, 0.5838, 0.7107], ["Si", 0.5545, 0.0903, 0.6768], ["N", 0.532, 0.7074, 0.5113], ["Si", 0.8176, 0.8122, 0.5991], ["N", 0.1511, 0.3791, 0.5765], ["N", 0.5096, 0.4511, 0.5082], ["Si", 0.9366, 0.4586, 0.9105], ["O", 0.9559, 0.4659, 0.7756], ["O", 0.9785, 0.226, 0.5229], ["Si", 0.6092, 0.337, 0.6934], ["O", 0.3156, 0.991, 0.7572], ["O", 0.2501, 0.3574, 0.7416], ["Si", 0.3448, 0.1441, 0.8469], ["N", 0.2968, 0.7913, 0.7123], ["O", 0.5043, 0.3028, 0.7303], ["Si", 0.4188, 0.3228, 0.5277], ["Si", 0.1423, 0.6275, 0.8935], ["Si", 0.2066, 0.689, 0.5142], ["O", 0.9422, 0.8196, 0.6268], ["N", 0.9151, 0.4654, 0.5669], ["Si", 0.1171, 0.0052, 0.8715], ["Si", 0.5256, 0.4429, 0.6058], ["Si", 0.172, 0.0624, 0.5826], ["O", 0.1991, 0.9383, 0.9089], ["N", 0.5969, 0.0946, 0.4555], ["N", 0.5634, 0.456, 0.6592], ["O", 0.0245, 0.3414, 0.9184], ["O", 0.1252, 0.3441, 0.8152], ["N", 0.9036, 0.037, 0.6698], ["N", 0.2204, 0.0476, 0.8336], ["Si", 0.565, 0.7132, 0.6121], ["N", 0.3083, 0.801, 0.527], ["N", 0.851, 0.7294, 0.8489], ["Si", 0.0476, 0.1098, 0.4997], ["N", 0.2588, 0.5477, 0.8678], ["N", 0.561, 0.4225, 0.8019], ["N", 0.2961, 0.2564, 0.8834], ["Si", 0.9268, 0.1449, 0.6281], ["N", 0.6766, 0.5469, 0.8704], ["Si", 0.4383, 0.8347, 0.4956], ["Si", 0.8029, 0.9908, 0.7092], ["Si", 0.9137, 0.7393, 0.7291], ["Si", 0.9098, 0.3544, 0.516], ["Si", 0.9885, 0.7894, 0.8288], ["Si", 0.5225, 0.5806, 0.6899], ["Si", 0.9771, 0.3771, 0.8157], ["Si", 0.6856, 0.6898, 0.4919], ["N", 0.6076, 0.2184, 0.6601], ["O", 0.7168, 0.9224, 0.6135], ["N", 0.2853, 0.5582, 0.5262], ["N", 0.2555, 0.1613, 0.6147], ["N", 0.1008, 0.884, 0.762], ["N", 0.9137, 0.465, 0.8558], ["Si", 0.8172, 0.9318, 0.506], ["N", 0.8015, 0.6113, 0.5229], ["Si", 0.585, 0.4224, 0.8561]]}, "definitions": "The barrier for holes is the channel's valence edge less the insulator's, and that for electrons is the insulator's conduction edge less the channel's. By our own rule, the glass's valence edge passes over one filled level for every 20 anions, which in oxides usually puts it 0.2 to 0.7 eV under the highest, and with nitrogen can put it further. Its conduction edge passes over up to as many empty levels that are spread over fewer than ten atoms.", "run_times": ["r²SCAN and HSE06 on the channel's crystal in our DFT code (8 atoms): 15 s on 16 vCPUs (AMD EPYC).", "melt, quench and vibrations of the glass with PET-MAD, 6 runs (129 atoms): 2,822 to 3,154 s each on 4 vCPUs (AMD EPYC).", "r²SCAN relaxation of the glass in our DFT code, 5 runs (129 atoms): 83 to 142 s each on 16 vCPUs (AMD EPYC, Intel Xeon).", "levels of the glass in our DFT code, once with HSE06 and twice with dielectric-dependent PBE0, 5 runs (129 atoms): 141 to 441 s each on 16 vCPUs (AMD EPYC, Intel Xeon).", "r²SCAN relaxation of the glass in our DFT code, with no result: 363 s on 16 vCPUs (Intel Xeon).", "melt and quench of the insulator on the channel with PET-MAD, 10 runs (248 atoms): 1,281 to 1,720 s each on 16 vCPUs (AMD EPYC).", "r²SCAN relaxation of the stack in our DFT code, 10 runs (248 atoms): 133 to 294 s each on 16 vCPUs (AMD EPYC, Intel Xeon)."]}